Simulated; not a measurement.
{"series": "A film of wurtzite Al₀.₆₇Sc₀.₃₃N (0001), 12 cation planes thick, at the polar bulk's lattice, between two like electrodes", "what_changes": "both electrodes", "about": "These values are gathered from the members' own records, and the series may have further members that aren't given here. A pair of members is compared in the methods that have both. The methods disagree on it if two put it in opposite orders, each by more than any stated margin, and it's otherwise too close to tell if one is within that margin. Signs are counted likewise. A percentage is null where the mean size is within the margin. Agreement between methods doesn't show that they're right.", "quantities": [{"quantity": "the electron barrier at the top electrode, with the polarisation pointing towards it, with HSE06's band edges, in eV", "methods_and_checks": ["Each is a shorted, periodic stack at 0 K, relaxed in r²SCAN+rVV10 in VASP from one domain, with interfaces that the learned potential PET-MAD proposed. The other methods are single points on that structure. The electrodes are strained onto the film, by amounts and in cells that can differ between members. An alloy is one ordered arrangement. A stack with an electrode of pure Fe, Co or Ni has collinear spin, and any other has no spin, even if it's magnetic. A barrier is the distance from the Fermi level to the film's band edge, extrapolated to its outermost cations along the straight line of the electrostatic potential at its middle's atoms, whose slope is the field. In a polar (001) fluorite that line is fitted with a tail from each face, which falls to 31% a plane, so its field is the one that the middle would have without the faces' distortions. The values with HSE06's edges are r²SCAN+rVV10's, moved by HSE06's shift of the edge in the film's bulk, so for one bulk their changes are r²SCAN+rVV10's own. These ideal interfaces miss our marks against measured ones, which are rough, oxidised and full of defects. Our 52 barriers with HSE06's edges are a mean of 0.6 eV (28%) off, counting three that we couldn't calculate as wholly wrong, and their changes between electrodes 0.47 eV (94%), with 71% of signs right. In GaN the Fermi level always came out too near the valence band, by up to 1.2 eV. In our own tests, HSE06 in the whole stack differed from its edges alone by a mean of 0.15 eV, and by up to 0.7 (25%). An electrode twice as thick moved two stacks' barriers by up to 0.07 eV (3%), and Quantum ESPRESSO matched VASP's PBEsol barriers to a mean of 0.01 eV (under 1%). Faces of nearly the same energy can have very different barriers, and the search can miss a lower one. Between HfO₂, Hf₀.₅Zr₀.₅O₂ and ZrO₂ on one electrode, beyond the usual shift between those films, 30% of the barriers differed by over 0.25 eV (14% of their mean), and the worst by 2.5 eV, which can reverse the change on switching. So such a difference may come from the face that was found, and not from the film or electrode."], "members": [{"member": "Al(111)", "note": "Its cell has 28 Å², with an electrode strained by up to 1%. It has doubts on a distorted electrode.", "HSE06's edges on r²SCAN+rVV10's line-up": 1.46}, {"member": "Pt(111)", "note": "Its cell has 28 Å², with an electrode strained by up to 2%.", "HSE06's edges on r²SCAN+rVV10's line-up": 2.53}, {"member": "Ti-ended TiN(111)", "note": "Its cell has 28 Å², with an electrode strained by up to 6%.", "HSE06's edges on r²SCAN+rVV10's line-up": 2.09}]}, {"quantity": "the electron barrier at the top electrode, with the polarisation pointing towards it, in eV", "methods_and_checks": ["Each is a shorted, periodic stack at 0 K, relaxed in r²SCAN+rVV10 in VASP from one domain, with interfaces that the learned potential PET-MAD proposed. The other methods are single points on that structure. The electrodes are strained onto the film, by amounts and in cells that can differ between members. An alloy is one ordered arrangement. A stack with an electrode of pure Fe, Co or Ni has collinear spin, and any other has no spin, even if it's magnetic. A barrier is the distance from the Fermi level to the film's band edge, extrapolated to its outermost cations along the straight line of the electrostatic potential at its middle's atoms, whose slope is the field. In a polar (001) fluorite that line is fitted with a tail from each face, which falls to 31% a plane, so its field is the one that the middle would have without the faces' distortions. These ideal interfaces miss our marks against measured ones, which are rough, oxidised and full of defects. Our 52 barriers with HSE06's edges are a mean of 0.6 eV (28%) off, counting three that we couldn't calculate as wholly wrong, and their changes between electrodes 0.47 eV (94%), with 71% of signs right. In GaN the Fermi level always came out too near the valence band, by up to 1.2 eV. In our own tests, HSE06 in the whole stack differed from its edges alone by a mean of 0.15 eV, and by up to 0.7 (25%). An electrode twice as thick moved two stacks' barriers by up to 0.07 eV (3%), and Quantum ESPRESSO matched VASP's PBEsol barriers to a mean of 0.01 eV (under 1%). Faces of nearly the same energy can have very different barriers, and the search can miss a lower one. Between HfO₂, Hf₀.₅Zr₀.₅O₂ and ZrO₂ on one electrode, beyond the usual shift between those films, 30% of the barriers differed by over 0.25 eV (14% of their mean), and the worst by 2.5 eV, which can reverse the change on switching. So such a difference may come from the face that was found, and not from the film or electrode."], "members": [{"member": "Al(111)", "note": "Its cell has 28 Å², with an electrode strained by up to 1%. It has doubts on a distorted electrode.", "r²SCAN+rVV10": 1.12, "PBEsol": 0.86, "LDA": 0.79, "RPBE": 0.98, "TASK": 1.48}, {"member": "Pt(111)", "note": "Its cell has 28 Å², with an electrode strained by up to 2%.", "r²SCAN+rVV10": 2.19, "PBEsol": 1.85, "LDA": 1.8, "RPBE": 1.95, "TASK": 2.69}, {"member": "Ti-ended TiN(111)", "note": "Its cell has 28 Å², with an electrode strained by up to 6%.", "r²SCAN+rVV10": 1.76, "PBEsol": 1.47, "LDA": 1.42, "RPBE": 1.59, "TASK": 2.1}], "agreement": {"margin": 0.05, "all methods": {"on_each_member's_sign": {"agree": 3, "disagree": 0}, "on_each_pair's_order": {"agree": 3, "disagree": 0}}, "PBEsol against r²SCAN+rVV10": {"on_each_member's_sign": {"agree": 3, "disagree": 0}, "on_each_pair's_order": {"agree": 3, "disagree": 0}, "mean_difference": -0.297, "mean_absolute_difference_as_percent_of_the_mean_size": 17.6, "mean_absolute_difference_in_changes_between_members_as_percent_of_their_mean_size": 7.5}, "LDA against r²SCAN+rVV10": {"on_each_member's_sign": {"agree": 3, "disagree": 0}, "on_each_pair's_order": {"agree": 3, "disagree": 0}, "mean_difference": -0.353, "mean_absolute_difference_as_percent_of_the_mean_size": 20.9, "mean_absolute_difference_in_changes_between_members_as_percent_of_their_mean_size": 5.6}, "RPBE against r²SCAN+rVV10": {"on_each_member's_sign": {"agree": 3, "disagree": 0}, "on_each_pair's_order": {"agree": 3, "disagree": 0}, "mean_difference": -0.183, "mean_absolute_difference_as_percent_of_the_mean_size": 10.8, "mean_absolute_difference_in_changes_between_members_as_percent_of_their_mean_size": 9.3}, "TASK against r²SCAN+rVV10": {"on_each_member's_sign": {"agree": 3, "disagree": 0}, "on_each_pair's_order": {"agree": 3, "disagree": 0}, "mean_difference": 0.4, "mean_absolute_difference_as_percent_of_the_mean_size": 23.7, "mean_absolute_difference_in_changes_between_members_as_percent_of_their_mean_size": 15.0}}}, {"quantity": "the electron barrier at the top electrode, with the polarisation pointing away from it, with HSE06's band edges, in eV", "methods_and_checks": ["Each is a shorted, periodic stack at 0 K, relaxed in r²SCAN+rVV10 in VASP from one domain, with interfaces that the learned potential PET-MAD proposed. The other methods are single points on that structure. The electrodes are strained onto the film, by amounts and in cells that can differ between members. An alloy is one ordered arrangement. A stack with an electrode of pure Fe, Co or Ni has collinear spin, and any other has no spin, even if it's magnetic. A barrier is the distance from the Fermi level to the film's band edge, extrapolated to its outermost cations along the straight line of the electrostatic potential at its middle's atoms, whose slope is the field. In a polar (001) fluorite that line is fitted with a tail from each face, which falls to 31% a plane, so its field is the one that the middle would have without the faces' distortions. The values with HSE06's edges are r²SCAN+rVV10's, moved by HSE06's shift of the edge in the film's bulk, so for one bulk their changes are r²SCAN+rVV10's own. These ideal interfaces miss our marks against measured ones, which are rough, oxidised and full of defects. Our 52 barriers with HSE06's edges are a mean of 0.6 eV (28%) off, counting three that we couldn't calculate as wholly wrong, and their changes between electrodes 0.47 eV (94%), with 71% of signs right. In GaN the Fermi level always came out too near the valence band, by up to 1.2 eV. In our own tests, HSE06 in the whole stack differed from its edges alone by a mean of 0.15 eV, and by up to 0.7 (25%). An electrode twice as thick moved two stacks' barriers by up to 0.07 eV (3%), and Quantum ESPRESSO matched VASP's PBEsol barriers to a mean of 0.01 eV (under 1%). Faces of nearly the same energy can have very different barriers, and the search can miss a lower one. Between HfO₂, Hf₀.₅Zr₀.₅O₂ and ZrO₂ on one electrode, beyond the usual shift between those films, 30% of the barriers differed by over 0.25 eV (14% of their mean), and the worst by 2.5 eV, which can reverse the change on switching. So such a difference may come from the face that was found, and not from the film or electrode."], "members": [{"member": "Al(111)", "note": "Its cell has 28 Å², with an electrode strained by up to 1%. It has doubts on a distorted electrode.", "HSE06's edges on r²SCAN+rVV10's line-up": 1.25}, {"member": "Pt(111)", "note": "Its cell has 28 Å², with an electrode strained by up to 2%.", "HSE06's edges on r²SCAN+rVV10's line-up": 2.2}, {"member": "Ti-ended TiN(111)", "note": "Its cell has 28 Å², with an electrode strained by up to 6%.", "HSE06's edges on r²SCAN+rVV10's line-up": 1.02}]}, {"quantity": "the electron barrier at the top electrode, with the polarisation pointing away from it, in eV", "methods_and_checks": ["Each is a shorted, periodic stack at 0 K, relaxed in r²SCAN+rVV10 in VASP from one domain, with interfaces that the learned potential PET-MAD proposed. The other methods are single points on that structure. The electrodes are strained onto the film, by amounts and in cells that can differ between members. An alloy is one ordered arrangement. A stack with an electrode of pure Fe, Co or Ni has collinear spin, and any other has no spin, even if it's magnetic. A barrier is the distance from the Fermi level to the film's band edge, extrapolated to its outermost cations along the straight line of the electrostatic potential at its middle's atoms, whose slope is the field. In a polar (001) fluorite that line is fitted with a tail from each face, which falls to 31% a plane, so its field is the one that the middle would have without the faces' distortions. These ideal interfaces miss our marks against measured ones, which are rough, oxidised and full of defects. Our 52 barriers with HSE06's edges are a mean of 0.6 eV (28%) off, counting three that we couldn't calculate as wholly wrong, and their changes between electrodes 0.47 eV (94%), with 71% of signs right. In GaN the Fermi level always came out too near the valence band, by up to 1.2 eV. In our own tests, HSE06 in the whole stack differed from its edges alone by a mean of 0.15 eV, and by up to 0.7 (25%). An electrode twice as thick moved two stacks' barriers by up to 0.07 eV (3%), and Quantum ESPRESSO matched VASP's PBEsol barriers to a mean of 0.01 eV (under 1%). Faces of nearly the same energy can have very different barriers, and the search can miss a lower one. Between HfO₂, Hf₀.₅Zr₀.₅O₂ and ZrO₂ on one electrode, beyond the usual shift between those films, 30% of the barriers differed by over 0.25 eV (14% of their mean), and the worst by 2.5 eV, which can reverse the change on switching. So such a difference may come from the face that was found, and not from the film or electrode."], "members": [{"member": "Al(111)", "note": "Its cell has 28 Å², with an electrode strained by up to 1%. It has doubts on a distorted electrode.", "r²SCAN+rVV10": 0.91, "PBEsol": 0.69, "LDA": 0.63, "RPBE": 0.8, "TASK": 1.22}, {"member": "Pt(111)", "note": "Its cell has 28 Å², with an electrode strained by up to 2%.", "r²SCAN+rVV10": 1.86, "PBEsol": 1.54, "LDA": 1.51, "RPBE": 1.65, "TASK": 2.34}, {"member": "Ti-ended TiN(111)", "note": "Its cell has 28 Å², with an electrode strained by up to 6%.", "r²SCAN+rVV10": 0.68, "PBEsol": 0.52, "LDA": 0.49, "RPBE": 0.6, "TASK": 0.93}], "agreement": {"margin": 0.05, "all methods": {"on_each_member's_sign": {"agree": 3, "disagree": 0}, "on_each_pair's_order": {"agree": 3, "disagree": 0}}, "PBEsol against r²SCAN+rVV10": {"on_each_member's_sign": {"agree": 3, "disagree": 0}, "on_each_pair's_order": {"agree": 3, "disagree": 0}, "mean_difference": -0.233, "mean_absolute_difference_as_percent_of_the_mean_size": 20.3, "mean_absolute_difference_in_changes_between_members_as_percent_of_their_mean_size": 13.6}, "LDA against r²SCAN+rVV10": {"on_each_member's_sign": {"agree": 3, "disagree": 0}, "on_each_pair's_order": {"agree": 3, "disagree": 0}, "mean_difference": -0.273, "mean_absolute_difference_as_percent_of_the_mean_size": 23.8, "mean_absolute_difference_in_changes_between_members_as_percent_of_their_mean_size": 13.6}, "RPBE against r²SCAN+rVV10": {"on_each_member's_sign": {"agree": 3, "disagree": 0}, "on_each_pair's_order": {"agree": 3, "disagree": 0}, "mean_difference": -0.133, "mean_absolute_difference_as_percent_of_the_mean_size": 11.6, "mean_absolute_difference_in_changes_between_members_as_percent_of_their_mean_size": 11.0}, "TASK against r²SCAN+rVV10": {"on_each_member's_sign": {"agree": 3, "disagree": 0}, "on_each_pair's_order": {"agree": 3, "disagree": 0}, "mean_difference": 0.347, "mean_absolute_difference_as_percent_of_the_mean_size": 30.1, "mean_absolute_difference_in_changes_between_members_as_percent_of_their_mean_size": 19.5}}}, {"quantity": "the upward polarisation in the film's middle, as a share of the bulk's at the same strain, after relaxing from the upward state", "methods_and_checks": ["Each is a shorted, periodic stack at 0 K, relaxed in r²SCAN+rVV10 in VASP from one domain, with interfaces that the learned potential PET-MAD proposed. The other methods are single points on that structure. The electrodes are strained onto the film, by amounts and in cells that can differ between members. An alloy is one ordered arrangement. A stack with an electrode of pure Fe, Co or Ni has collinear spin, and any other has no spin, even if it's magnetic. The barriers' changes on switching also miss our mark. Eight are a mean of 0.7 eV (130%) from measured ones, which is worse than guessing no change. SrRuO₃'s screening length on BaTiO₃ is 2.1 and 3.4 times two measured ones. An electrode twice as thick moved two stacks' changes by 0.05 eV (14 and 10%). Faces of nearly the same energy can have very different barriers, and the search can miss a lower one. Between HfO₂, Hf₀.₅Zr₀.₅O₂ and ZrO₂ on one electrode, beyond the usual shift between those films, 30% of the barriers differed by over 0.25 eV (14% of their mean), and the worst by 2.5 eV, which can reverse the change on switching. So such a difference may come from the face that was found, and not from the film or electrode."], "members": [{"member": "Al(111)", "note": "Its cell has 28 Å², with an electrode strained by up to 1%. It has doubts on a distorted electrode.", "r²SCAN+rVV10": 1.01}, {"member": "Pt(111)", "note": "Its cell has 28 Å², with an electrode strained by up to 2%.", "r²SCAN+rVV10": 1.01}, {"member": "Ti-ended TiN(111)", "note": "Its cell has 28 Å², with an electrode strained by up to 6%.", "r²SCAN+rVV10": 1.04}]}, {"quantity": "the top electrode's electron barrier with the polarisation pointing away from it, less that with it pointing towards it, in eV", "methods_and_checks": ["Each is a shorted, periodic stack at 0 K, relaxed in r²SCAN+rVV10 in VASP from one domain, with interfaces that the learned potential PET-MAD proposed. The other methods are single points on that structure. The electrodes are strained onto the film, by amounts and in cells that can differ between members. An alloy is one ordered arrangement. A stack with an electrode of pure Fe, Co or Ni has collinear spin, and any other has no spin, even if it's magnetic. A barrier is the distance from the Fermi level to the film's band edge, extrapolated to its outermost cations along the straight line of the electrostatic potential at its middle's atoms, whose slope is the field. In a polar (001) fluorite that line is fitted with a tail from each face, which falls to 31% a plane, so its field is the one that the middle would have without the faces' distortions. A cubic electrode on a perovskite starts from one registry in both polarities, and otherwise each polarity has its own lowest interfaces. A change in their bonding can outweigh the imperfect screening, and reverse the sign. The barriers' changes on switching also miss our mark. Eight are a mean of 0.7 eV (130%) from measured ones, which is worse than guessing no change. SrRuO₃'s screening length on BaTiO₃ is 2.1 and 3.4 times two measured ones. An electrode twice as thick moved two stacks' changes by 0.05 eV (14 and 10%). Faces of nearly the same energy can have very different barriers, and the search can miss a lower one. Between HfO₂, Hf₀.₅Zr₀.₅O₂ and ZrO₂ on one electrode, beyond the usual shift between those films, 30% of the barriers differed by over 0.25 eV (14% of their mean), and the worst by 2.5 eV, which can reverse the change on switching. So such a difference may come from the face that was found, and not from the film or electrode."], "members": [{"member": "Al(111)", "note": "Its cell has 28 Å², with an electrode strained by up to 1%. It has doubts on a distorted electrode.", "r²SCAN+rVV10": -0.21, "PBEsol": -0.17, "LDA": -0.16, "RPBE": -0.18, "TASK": -0.25}, {"member": "Pt(111)", "note": "Its cell has 28 Å², with an electrode strained by up to 2%.", "r²SCAN+rVV10": -0.33, "PBEsol": -0.31, "LDA": -0.29, "RPBE": -0.31, "TASK": -0.35}, {"member": "Ti-ended TiN(111)", "note": "Its cell has 28 Å², with an electrode strained by up to 6%.", "r²SCAN+rVV10": -1.07, "PBEsol": -0.95, "LDA": -0.93, "RPBE": -0.99, "TASK": -1.17}], "agreement": {"margin": 0.05, "all methods": {"on_each_member's_sign": {"agree": 3, "disagree": 0}, "on_each_pair's_order": {"agree": 3, "disagree": 0}}, "PBEsol against r²SCAN+rVV10": {"on_each_member's_sign": {"agree": 3, "disagree": 0}, "on_each_pair's_order": {"agree": 3, "disagree": 0}, "mean_difference": 0.06, "mean_absolute_difference_as_percent_of_the_mean_size": 11.2, "mean_absolute_difference_in_changes_between_members_as_percent_of_their_mean_size": 11.6}, "LDA against r²SCAN+rVV10": {"on_each_member's_sign": {"agree": 3, "disagree": 0}, "on_each_pair's_order": {"agree": 3, "disagree": 0}, "mean_difference": 0.0767, "mean_absolute_difference_as_percent_of_the_mean_size": 14.3, "mean_absolute_difference_in_changes_between_members_as_percent_of_their_mean_size": 11.6}, "RPBE against r²SCAN+rVV10": {"on_each_member's_sign": {"agree": 3, "disagree": 0}, "on_each_pair's_order": {"agree": 3, "disagree": 0}, "mean_difference": 0.0433, "mean_absolute_difference_as_percent_of_the_mean_size": 8.1, "mean_absolute_difference_in_changes_between_members_as_percent_of_their_mean_size": 7.0}, "TASK against r²SCAN+rVV10": {"on_each_member's_sign": {"agree": 3, "disagree": 0}, "on_each_pair's_order": {"agree": 3, "disagree": 0}, "mean_difference": -0.0533, "mean_absolute_difference_as_percent_of_the_mean_size": 9.9, "mean_absolute_difference_in_changes_between_members_as_percent_of_their_mean_size": 9.3}}}, {"quantity": "the top electrode's effective screening length, in Å", "methods_and_checks": ["Each is a shorted, periodic stack at 0 K, relaxed in r²SCAN+rVV10 in VASP from one domain, with interfaces that the learned potential PET-MAD proposed. The other methods are single points on that structure. The electrodes are strained onto the film, by amounts and in cells that can differ between members. An alloy is one ordered arrangement. A stack with an electrode of pure Fe, Co or Ni has collinear spin, and any other has no spin, even if it's magnetic. A barrier is the distance from the Fermi level to the film's band edge, extrapolated to its outermost cations along the straight line of the electrostatic potential at its middle's atoms, whose slope is the field. In a polar (001) fluorite that line is fitted with a tail from each face, which falls to 31% a plane, so its field is the one that the middle would have without the faces' distortions. The effective screening length is ε₀ times the barrier's change on switching, over the displacement field's. A cubic electrode on a perovskite starts from one registry in both polarities, and otherwise each polarity has its own lowest interfaces. A change in their bonding can outweigh the imperfect screening, and reverse the sign. The barriers' changes on switching also miss our mark. Eight are a mean of 0.7 eV (130%) from measured ones, which is worse than guessing no change. SrRuO₃'s screening length on BaTiO₃ is 2.1 and 3.4 times two measured ones. An electrode twice as thick moved two stacks' changes by 0.05 eV (14 and 10%). Faces of nearly the same energy can have very different barriers, and the search can miss a lower one. Between HfO₂, Hf₀.₅Zr₀.₅O₂ and ZrO₂ on one electrode, beyond the usual shift between those films, 30% of the barriers differed by over 0.25 eV (14% of their mean), and the worst by 2.5 eV, which can reverse the change on switching. So such a difference may come from the face that was found, and not from the film or electrode."], "members": [{"member": "Al(111)", "note": "Its cell has 28 Å², with an electrode strained by up to 1%. It has doubts on a distorted electrode.", "r²SCAN+rVV10": -0.009}, {"member": "Pt(111)", "note": "Its cell has 28 Å², with an electrode strained by up to 2%.", "r²SCAN+rVV10": -0.013}, {"member": "Ti-ended TiN(111)", "note": "Its cell has 28 Å², with an electrode strained by up to 6%.", "r²SCAN+rVV10": -0.042}]}, {"quantity": "the field along the polarisation, in MV/cm", "methods_and_checks": ["Each is a shorted, periodic stack at 0 K, relaxed in r²SCAN+rVV10 in VASP from one domain, with interfaces that the learned potential PET-MAD proposed. The other methods are single points on that structure. The electrodes are strained onto the film, by amounts and in cells that can differ between members. An alloy is one ordered arrangement. A stack with an electrode of pure Fe, Co or Ni has collinear spin, and any other has no spin, even if it's magnetic. A barrier is the distance from the Fermi level to the film's band edge, extrapolated to its outermost cations along the straight line of the electrostatic potential at its middle's atoms, whose slope is the field. In a polar (001) fluorite that line is fitted with a tail from each face, which falls to 31% a plane, so its field is the one that the middle would have without the faces' distortions. A cubic electrode on a perovskite starts from one registry in both polarities, and otherwise each polarity has its own lowest interfaces. A change in their bonding can outweigh the imperfect screening, and reverse the sign. The barriers' changes on switching also miss our mark. Eight are a mean of 0.7 eV (130%) from measured ones, which is worse than guessing no change. SrRuO₃'s screening length on BaTiO₃ is 2.1 and 3.4 times two measured ones. An electrode twice as thick moved two stacks' changes by 0.05 eV (14 and 10%). Faces of nearly the same energy can have very different barriers, and the search can miss a lower one. Between HfO₂, Hf₀.₅Zr₀.₅O₂ and ZrO₂ on one electrode, beyond the usual shift between those films, 30% of the barriers differed by over 0.25 eV (14% of their mean), and the worst by 2.5 eV, which can reverse the change on switching. So such a difference may come from the face that was found, and not from the film or electrode."], "members": [{"member": "Al(111)", "note": "Its cell has 28 Å², with an electrode strained by up to 1%. It has doubts on a distorted electrode.", "r²SCAN+rVV10": 0.77, "PBEsol": 0.62, "LDA": 0.58, "RPBE": 0.67, "TASK": 0.92}, {"member": "Pt(111)", "note": "Its cell has 28 Å², with an electrode strained by up to 2%.", "r²SCAN+rVV10": 1.2, "PBEsol": 1.13, "LDA": 1.06, "RPBE": 1.12, "TASK": 1.27}, {"member": "Ti-ended TiN(111)", "note": "Its cell has 28 Å², with an electrode strained by up to 6%.", "r²SCAN+rVV10": 3.91, "PBEsol": 3.47, "LDA": 3.38, "RPBE": 3.62, "TASK": 4.26}], "agreement": {"margin": 0.3, "all methods": {"on_each_member's_sign": {"agree": 3, "disagree": 0}, "on_each_pair's_order": {"agree": 3, "disagree": 0}}, "PBEsol against r²SCAN+rVV10": {"on_each_member's_sign": {"agree": 3, "disagree": 0}, "on_each_pair's_order": {"agree": 3, "disagree": 0}, "mean_difference": -0.22, "mean_absolute_difference_as_percent_of_the_mean_size": 11.2, "mean_absolute_difference_in_changes_between_members_as_percent_of_their_mean_size": 11.8}, "LDA against r²SCAN+rVV10": {"on_each_member's_sign": {"agree": 3, "disagree": 0}, "on_each_pair's_order": {"agree": 3, "disagree": 0}, "mean_difference": -0.287, "mean_absolute_difference_as_percent_of_the_mean_size": 14.6, "mean_absolute_difference_in_changes_between_members_as_percent_of_their_mean_size": 12.4}, "RPBE against r²SCAN+rVV10": {"on_each_member's_sign": {"agree": 3, "disagree": 0}, "on_each_pair's_order": {"agree": 3, "disagree": 0}, "mean_difference": -0.157, "mean_absolute_difference_as_percent_of_the_mean_size": 8.0, "mean_absolute_difference_in_changes_between_members_as_percent_of_their_mean_size": 6.7}, "TASK against r²SCAN+rVV10": {"on_each_member's_sign": {"agree": 3, "disagree": 0}, "on_each_pair's_order": {"agree": 3, "disagree": 0}, "mean_difference": 0.19, "mean_absolute_difference_as_percent_of_the_mean_size": 9.7, "mean_absolute_difference_in_changes_between_members_as_percent_of_their_mean_size": 8.9}}}]}